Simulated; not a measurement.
{"material": "Ta₂C on AlGaN₂(10-10)", "family": "contacts to nitride semiconductors", "design": {"semiconductor": "AlGaN2", "face": "(10-10)", "contact": "Ta2C"}, "name": "Ta₂C on AlGaN₂(10-10)", "semiconductor": "AlGaN2", "semiconductor_face": "(10-10)", "contact": "Ta2C", "contact_structure": "relaxed from COD 8101059", "contact_space_group": "P-3m1", "spin": "none, so any magnetic order is left out", "terminating_element": null, "segregated_element": null, "method": "Periodic cells of alternating semiconductor and contact, each with two interfaces and its own orientation of the contact, which takes the strain. The learned potential PET-MAD chose each cell's endings and arrangement. Our DFT code then relaxed all but the semiconductor's middle in r²SCAN (PAW, 480 eV). A barrier joins r²SCAN's Fermi level to the bulk's HSE06 band edges through the electrostatic potential in that middle, with spin–orbit coupling in the valence edge. It is the named face's, and the interface energy is the mean of that face's and the opposite one's. The interface energy is against the bulk semiconductor and the strained contact, whose strain energy is the learned potential's, at the chemical potentials given, which are in the middle of any range that is left free, and against the pure element for any added atoms. That with no reservoir has each cell at the potentials that favour it least, of those that the two crystals allow with the difference between the two mixed elements held as given. A relaxation has settled once its forces are under 0.12 eV/Å and the next step promises under 0.03 eV, or once they are under 0.35 eV/Å and two steps have gained under 0.03 eV.", "check_against_measurements": {"summary": "This method failed its comparison with measurements on such contacts. Against published electron barriers of 13 contacts on GaN and AlN, it was 1.16 eV off (root mean square), though studies of n-type and p-type layers differ by more than that among themselves. Within one study, the difference between two contacts was 1.00 eV off, which is worse than the 0.42 eV of predicting none. AlGaN₂, BN, most compounds and interface energies are unchecked. That comparison came before the search was made to favour stoichiometric faces, and a rerun of most of its cases was still worse than predicting none. The calculated gaps of GaN and AlN are 3.15 and 5.61 eV, against a measured 3.43 (Liu et al., MRS Proceedings) and 6.02 (Physical Review B 82, 075208, 2010). So these values are this method's, and aren't known to be a real contact's.", "properties": {}}, "notes": ["this face is nonpolar, but the ordered crystal's two sides differ, so the barrier is one side's, and is rough, as the potential's slope in the semiconductor's middle is followed in a straight line to the face", "every interface is clean and at 0 K; the search lets the outer 3 to 4 Å of each crystal mix, which for a reactive metal can take up most or all of the contact, as that may be only 11 Å thick", "the search is short and can miss the lowest arrangement, and the barriers have no image lowering or band bending", "the k-mesh is shifted to leave out the zone's centre, so states at a band's very edge aren't sampled; a negative barrier means that the Fermi level lies in the band, and its size is rough", "VASP supplied the band edges' small steps from the k-mesh to the true extrema, and the spin–orbit shift", "the two mixed elements' chemical potentials differ as the energies of formation of AlN and GaN do, or as nearly as the contact allows", "in choosing the cells, any more or less N than a stoichiometric face has was priced at whichever end of the semiconductor's range of chemical potentials favours it least", "AlGaN₂ is an ordered crystal, which stands for the alloy with equal parts"], "caution": "Some of these results are doubtful; see the notes after them.", "electron_barrier_eV": 1.43, "hole_barrier_eV": 2.76, "hse06_band_gap_eV": 4.18, "interface_energy_J_per_m2": 0.78, "interface_energy_with_no_reservoir_J_per_m2": 1.74, "values_are": "means over the cells", "cells_without_a_result": 0, "barrier_standard_error_eV": 0.31, "barrier_standard_error_is": "from these cells' scatter", "chemical_potentials_against_the_elements_eV": {"Al": -2.6, "Ga": -0.65, "N": -0.65, "Ta": -0.55, "C": -1.1}, "cells": [{"contact_face": "(10-10)", "contact_strains_percent": [3.1, 1.1], "area_angstrom2": 32.1, "formula": "C8Al14Ga16N33Ta20", "electron_barrier_eV": 1.11, "hole_barrier_eV": 3.07, "interface_energy_J_per_m2": 0.59, "rough_electron_barrier_at_the_opposite_face_eV": 1.43, "k_mesh": [6, 6, 1], "largest_force_eV_per_angstrom": 0.093, "relaxation_settled": true, "thickest_mixed_layer_angstrom": 0.0, "contact_atoms": 28, "contact_atoms_over_3.6_angstrom_from_the_semiconductors": 17, "structure_from_the_learned_potential": {"lattice_angstrom": [[3.145, 5.098, 0.0], [-3.145, 5.098, 0.0], [1.581, 1.91, 34.237]], "species": ["Ta", "Ta", "C", "C", "Ta", "Ta", "Ta", "Ta", "N", "N", "N", "Ga", "Ga", "Al", "Al", "N", "N", "N", "N", "Ga", "Ga", "Al", "N", "Al", "N", "Ga", "N", "Ga", "N", "Al", "N", "Al", "N", "Ga", "N", "Ga", "N", "Al", "N", "Al", "N", "Ga", "N", "Ga", "N", "Al", "N", "Al", "N", "Ga", "N", "Ga", "N", "Al", "N", "Al", "N", "Ga", "N", "Ga", "N", "Al", "Al", "N", "N", "N", "N", "Ga", "Ga", "N", "N", "Ta", "Ta", "Ta", "Ta", "C", "C", "Ta", "Ta", "Ta", "Ta", "C", "C", "Ta", "Ta", "Ta", "Ta", "C", "C", "Ta", "Ta"], "cartesian_positions_angstrom": [[-1.563, 5.735, -14.558], [1.545, 5.732, -14.556], [-0.005, 9.6, -13.713], [-0.006, 4.388, -13.678], [1.632, 3.099, -13.003], [-1.644, 3.098, -13.006], [-0.002, 0.634, -11.871], [-0.002, 5.578, -11.832], [-0.006, 7.746, -11.533], [1.6, 5.676, -10.413], [-1.606, 5.671, -10.414], [1.493, 2.57, -10.401], [-1.494, 2.572, -10.402], [1.58, 5.108, -8.629], [-1.578, 5.107, -8.628], [-1.576, 3.217, -8.631], [1.576, 3.216, -8.631], [0.0, 5.672, -7.731], [0.0, 0.582, -7.722], [-0.001, 7.624, -7.708], [0.0, 2.538, -7.696], [0.001, 5.109, -5.892], [-0.0, 3.216, -5.913], [0.001, 0.009, -5.891], [-0.0, 8.309, -5.921], [-1.573, 2.55, -4.994], [1.573, 5.681, -4.994], [1.573, 2.55, -4.994], [-1.573, 5.681, -4.994], [1.573, 5.109, -3.178], [1.573, 3.217, -3.178], [-1.573, 5.109, -3.178], [-1.573, 3.217, -3.178], [0.0, 2.55, -2.27], [0.0, 0.584, -2.27], [0.0, 7.647, -2.27], [0.0, 5.681, -2.27], [0.0, 0.012, -0.454], [0.0, 8.314, -0.454], [0.0, 5.109, -0.454], [0.0, 3.217, -0.454], [1.573, 2.55, 0.454], [-1.573, 5.681, 0.454], [-1.573, 2.55, 0.454], [1.573, 5.681, 0.454], [-1.573, 5.109, 2.27], [-1.573, 3.217, 2.27], [1.573, 5.109, 2.27], [1.573, 3.217, 2.27], [0.0, 7.647, 3.178], [0.0, 5.681, 3.178], [0.0, 2.55, 3.178], [0.0, 0.584, 3.178], [0.0, 5.109, 4.994], [0.0, 3.217, 4.994], [0.0, 0.012, 4.994], [0.0, 8.314, 4.994], [-1.573, 2.55, 5.879], [1.572, 5.684, 5.92], [1.573, 2.55, 5.879], [-1.573, 5.684, 5.92], [-1.571, 5.113, 7.713], [1.574, 5.113, 7.713], [1.573, 3.221, 7.714], [-1.572, 3.221, 7.713], [0.002, 5.709, 8.634], [-0.001, 0.611, 8.634], [0.001, 7.679, 8.608], [0.001, 2.581, 8.608], [-0.0, 8.343, 10.41], [0.002, 3.245, 10.41], [-0.026, 5.237, 10.667], [0.03, 0.14, 10.668], [1.573, 2.736, 11.753], [-1.572, 2.735, 11.754], [0.0, 6.441, 12.508], [0.0, 1.344, 12.508], [1.572, 5.173, 13.357], [-1.574, 5.172, 13.364], [0.001, 7.701, 14.335], [0.002, 2.603, 14.335], [-1.572, 6.415, 15.199], [1.574, 6.413, 15.195], [-0.002, 10.224, 16.049], [0.001, 5.127, 16.049], [1.574, 7.693, 16.989], [-1.571, 7.692, 16.991], [0.004, 6.403, 17.842], [-0.0, 1.305, 17.841], [-1.572, 5.119, 18.69], [1.573, 5.11, 18.689]]}, "structure_relaxed_in_r2scan": {"lattice_angstrom": [[3.145, 5.098, 0.0], [-3.145, 5.098, 0.0], [1.576, 1.947, 34.262]], "species": ["Ta", "Ta", "C", "C", "Ta", "Ta", "Ta", "Ta", "N", "N", "N", "Ga", "Ga", "Al", "Al", "N", "N", "N", "N", "Ga", "Ga", "Al", "N", "Al", "N", "Ga", "N", "Ga", "N", "Al", "N", "Al", "N", "Ga", "N", "Ga", "N", "Al", "N", "Al", "N", "Ga", "N", "Ga", "N", "Al", "N", "Al", "N", "Ga", "N", "Ga", "N", "Al", "N", "Al", "N", "Ga", "N", "Ga", "N", "Al", "Al", "N", "N", "N", "N", "Ga", "Ga", "N", "N", "Ta", "Ta", "Ta", "Ta", "C", "C", "Ta", "Ta", "Ta", "Ta", "C", "C", "Ta", "Ta", "Ta", "Ta", "C", "C", "Ta", "Ta"], "cartesian_positions_angstrom": [[-1.565, 5.719, -14.58], [1.56, 5.719, -14.58], [-0.002, 9.592, -13.722], [-0.002, 4.387, -13.683], [1.642, 3.073, -12.982], [-1.647, 3.073, -12.983], [-0.002, 0.562, -11.863], [-0.002, 5.515, -11.792], [-0.002, 7.631, -11.53], [1.625, 5.704, -10.402], [-1.627, 5.704, -10.401], [1.458, 2.627, -10.423], [-1.459, 2.628, -10.424], [1.581, 5.124, -8.634], [-1.582, 5.124, -8.634], [-1.572, 3.234, -8.613], [1.572, 3.234, -8.612], [-0.0, 5.688, -7.719], [-0.0, 0.597, -7.702], [-0.0, 7.637, -7.727], [-0.0, 2.55, -7.702], [-0.0, 5.114, -5.907], [-0.0, 3.219, -5.895], [-0.0, 0.009, -5.902], [-0.0, 8.308, -5.906], [-1.573, 2.55, -4.994], [1.573, 5.681, -4.994], [1.573, 2.55, -4.994], [-1.573, 5.681, -4.994], [1.573, 5.109, -3.178], [1.573, 3.217, -3.178], [-1.573, 5.109, -3.178], [-1.573, 3.217, -3.178], [0.0, 2.55, -2.27], [0.0, 0.584, -2.27], [0.0, 7.647, -2.27], [0.0, 5.681, -2.27], [0.0, 0.012, -0.454], [0.0, 8.314, -0.454], [0.0, 5.109, -0.454], [0.0, 3.217, -0.454], [1.573, 2.55, 0.454], [-1.573, 5.681, 0.454], [-1.573, 2.55, 0.454], [1.573, 5.681, 0.454], [-1.573, 5.109, 2.27], [-1.573, 3.217, 2.27], [1.573, 5.109, 2.27], [1.573, 3.217, 2.27], [0.0, 7.647, 3.178], [0.0, 5.681, 3.178], [0.0, 2.55, 3.178], [0.0, 0.584, 3.178], [0.0, 5.109, 4.994], [0.0, 3.217, 4.994], [0.0, 0.012, 4.994], [0.0, 8.314, 4.994], [-1.573, 2.549, 5.894], [1.573, 5.684, 5.906], [1.573, 2.549, 5.895], [-1.573, 5.685, 5.905], [-1.573, 5.108, 7.728], [1.573, 5.109, 7.728], [1.573, 3.22, 7.703], [-1.573, 3.218, 7.702], [0.001, 5.701, 8.626], [-0.001, 0.604, 8.626], [0.0, 7.663, 8.611], [-0.0, 2.565, 8.611], [-0.002, 8.348, 10.39], [0.003, 3.251, 10.39], [-0.052, 5.254, 10.688], [0.053, 0.157, 10.688], [1.573, 2.748, 11.741], [-1.572, 2.726, 11.738], [0.001, 6.441, 12.522], [-0.001, 1.344, 12.522], [1.573, 5.165, 13.393], [-1.572, 5.168, 13.407], [0.0, 7.724, 14.327], [0.0, 2.626, 14.327], [-1.572, 6.434, 15.207], [1.573, 6.431, 15.201], [-0.001, 10.245, 16.066], [0.001, 5.147, 16.066], [1.573, 7.706, 16.994], [-1.572, 7.711, 16.983], [0.002, 6.426, 17.861], [-0.001, 1.329, 17.861], [-1.572, 5.14, 18.712], [1.573, 5.124, 18.72]]}}, {"contact_face": "(10-10)", "contact_strains_percent": [3.1, 1.1], "area_angstrom2": 32.1, "formula": "C8Al18Ga20N40Ta20", "electron_barrier_eV": 1.74, "hole_barrier_eV": 2.44, "interface_energy_J_per_m2": 0.97, "rough_electron_barrier_at_the_opposite_face_eV": 0.89, "k_mesh": [6, 6, 1], "largest_force_eV_per_angstrom": 0.1, "relaxation_settled": true, "thickest_mixed_layer_angstrom": 0.0, "contact_atoms": 28, "contact_atoms_over_3.6_angstrom_from_the_semiconductors": 18, "structure_from_the_learned_potential": {"lattice_angstrom": [[3.145, 5.098, 0.0], [-3.145, 5.098, 0.0], [1.571, -2.264, 39.422]], "species": ["Ta", "Ta", "C", "C", "Ta", "Ta", "Ta", "Ta", "N", "N", "N", "N", "Ga", "Ga", "Al", "Al", "N", "N", "N", "N", "Ga", "Ga", "Al", "Al", "N", "N", "N", "N", "Ga", "Ga", "Al", "N", "Al", "N", "Ga", "N", "Ga", "N", "Al", "N", "Al", "N", "Ga", "N", "Ga", "N", "Al", "N", "Al", "N", "Ga", "N", "Ga", "N", "Al", "N", "Al", "N", "Ga", "N", "Ga", "N", "Al", "N", "Al", "N", "Ga", "N", "Ga", "N", "Al", "Al", "N", "N", "N", "N", "Ga", "Ga", "Al", "Al", "N", "N", "N", "N", "Ga", "Ga", "Ta", "Ta", "Ta", "Ta", "C", "C", "Ta", "Ta", "Ta", "Ta", "C", "C", "Ta", "Ta", "Ta", "Ta", "C", "C", "Ta", "Ta"], "cartesian_positions_angstrom": [[0.001, 5.238, -17.307], [0.001, 0.14, -17.307], [1.575, 6.517, -16.445], [-1.57, 6.517, -16.445], [0.004, 2.793, -15.764], [0.004, 7.891, -15.764], [-1.57, 5.247, -14.631], [1.575, 5.248, -14.631], [1.572, 3.171, -14.161], [-1.574, 3.171, -14.161], [-0.002, 0.56, -13.185], [-0.002, 5.658, -13.185], [0.002, 7.588, -13.062], [0.002, 2.491, -13.062], [0.0, 5.088, -11.372], [0.0, 10.186, -11.372], [-0.0, 8.296, -11.337], [-0.0, 3.198, -11.337], [-1.573, 5.66, -10.466], [1.572, 5.66, -10.465], [-1.573, 7.617, -10.402], [1.572, 7.617, -10.402], [-1.572, 5.095, -8.62], [1.573, 5.095, -8.62], [1.572, 3.203, -8.628], [-1.573, 3.203, -8.628], [-0.0, 5.673, -7.73], [-0.0, 0.576, -7.73], [-0.0, 7.636, -7.701], [-0.0, 2.538, -7.701], [0.001, 5.105, -5.893], [-0.0, 3.212, -5.91], [0.001, 0.008, -5.893], [-0.0, 8.31, -5.91], [-1.573, 2.55, -4.994], [1.573, 5.681, -4.994], [1.573, 2.55, -4.994], [-1.573, 5.681, -4.994], [1.573, 5.109, -3.178], [1.573, 3.217, -3.178], [-1.573, 5.109, -3.178], [-1.573, 3.217, -3.178], [0.0, 2.55, -2.27], [0.0, 0.584, -2.27], [0.0, 7.647, -2.27], [0.0, 5.681, -2.27], [0.0, 0.012, -0.454], [0.0, 8.314, -0.454], [0.0, 5.109, -0.454], [0.0, 3.217, -0.454], [1.573, 2.55, 0.454], [-1.573, 5.681, 0.454], [-1.573, 2.55, 0.454], [1.573, 5.681, 0.454], [-1.573, 5.109, 2.27], [-1.573, 3.217, 2.27], [1.573, 5.109, 2.27], [1.573, 3.217, 2.27], [0.0, 7.647, 3.178], [0.0, 5.681, 3.178], [0.0, 2.55, 3.178], [0.0, 0.584, 3.178], [0.0, 5.109, 4.994], [0.0, 3.217, 4.994], [0.0, 0.012, 4.994], [0.0, 8.314, 4.994], [-1.572, 2.554, 5.9], [1.572, 5.686, 5.901], [1.573, 2.554, 5.9], [-1.573, 5.686, 5.901], [-1.572, 5.109, 7.698], [1.574, 5.109, 7.698], [1.573, 3.216, 7.735], [-1.572, 3.216, 7.735], [0.0, 0.589, 8.606], [0.0, 5.687, 8.606], [0.001, 7.648, 8.635], [0.001, 2.55, 8.635], [0.001, 5.116, 10.388], [0.001, 10.213, 10.388], [0.002, 3.235, 10.472], [0.002, 8.333, 10.472], [-1.572, 5.706, 11.262], [1.574, 5.706, 11.262], [1.575, 2.678, 11.489], [-1.571, 2.678, 11.489], [-1.572, 5.632, 13.252], [1.574, 5.632, 13.252], [0.004, 8.082, 14.069], [0.004, 2.984, 14.069], [-1.57, 4.236, 14.954], [1.575, 4.236, 14.954], [-0.0, 5.509, 15.866], [-0.0, 0.411, 15.866], [-1.57, 2.937, 16.712], [1.575, 2.937, 16.712], [0.002, 4.198, 17.619], [0.002, 9.296, 17.619], [1.572, 5.497, 18.489], [-1.574, 5.497, 18.489], [0.001, 8.023, 19.404], [0.001, 2.925, 19.404], [-1.572, 4.202, 20.265], [1.573, 4.202, 20.265], [-0.0, 5.493, 21.111], [-0.0, 0.395, 21.111]]}, "structure_relaxed_in_r2scan": {"lattice_angstrom": [[3.145, 5.098, 0.0], [-3.145, 5.098, 0.0], [1.573, -2.254, 39.485]], "species": ["Ta", "Ta", "C", "C", "Ta", "Ta", "Ta", "Ta", "N", "N", "N", "N", "Ga", "Ga", "Al", "Al", "N", "N", "N", "N", "Ga", "Ga", "Al", "Al", "N", "N", "N", "N", "Ga", "Ga", "Al", "N", "Al", "N", "Ga", "N", "Ga", "N", "Al", "N", "Al", "N", "Ga", "N", "Ga", "N", "Al", "N", "Al", "N", "Ga", "N", "Ga", "N", "Al", "N", "Al", "N", "Ga", "N", "Ga", "N", "Al", "N", "Al", "N", "Ga", "N", "Ga", "N", "Al", "Al", "N", "N", "N", "N", "Ga", "Ga", "Al", "Al", "N", "N", "N", "N", "Ga", "Ga", "Ta", "Ta", "Ta", "Ta", "C", "C", "Ta", "Ta", "Ta", "Ta", "C", "C", "Ta", "Ta", "Ta", "Ta", "C", "C", "Ta", "Ta"], "cartesian_positions_angstrom": [[0.0, 5.274, -17.372], [0.0, 0.176, -17.372], [1.573, 6.548, -16.508], [-1.573, 6.548, -16.508], [0.0, 2.818, -15.796], [0.0, 7.916, -15.796], [-1.572, 5.339, -14.663], [1.573, 5.339, -14.663], [1.573, 3.237, -14.194], [-1.573, 3.237, -14.194], [-0.0, 0.593, -13.147], [-0.0, 5.691, -13.147], [-0.0, 7.624, -13.1], [-0.0, 2.526, -13.1], [-0.0, 5.105, -11.37], [-0.0, 10.202, -11.37], [-0.0, 8.31, -11.339], [-0.0, 3.212, -11.339], [-1.573, 5.674, -10.442], [1.573, 5.674, -10.442], [-1.573, 7.627, -10.424], [1.573, 7.627, -10.424], [-1.573, 5.103, -8.625], [1.573, 5.103, -8.625], [1.573, 3.207, -8.626], [-1.573, 3.207, -8.626], [-0.0, 5.678, -7.719], [-0.0, 0.581, -7.719], [-0.0, 7.64, -7.712], [-0.0, 2.542, -7.712], [0.0, 5.107, -5.898], [-0.0, 3.212, -5.905], [0.0, 0.009, -5.898], [-0.0, 8.31, -5.905], [-1.573, 2.55, -4.994], [1.573, 5.681, -4.994], [1.573, 2.55, -4.994], [-1.573, 5.681, -4.994], [1.573, 5.109, -3.178], [1.573, 3.217, -3.178], [-1.573, 5.109, -3.178], [-1.573, 3.217, -3.178], [0.0, 2.55, -2.27], [0.0, 0.584, -2.27], [0.0, 7.647, -2.27], [0.0, 5.681, -2.27], [0.0, 0.012, -0.454], [0.0, 8.314, -0.454], [0.0, 5.109, -0.454], [0.0, 3.217, -0.454], [1.573, 2.55, 0.454], [-1.573, 5.681, 0.454], [-1.573, 2.55, 0.454], [1.573, 5.681, 0.454], [-1.573, 5.109, 2.27], [-1.573, 3.217, 2.27], [1.573, 5.109, 2.27], [1.573, 3.217, 2.27], [0.0, 7.647, 3.178], [0.0, 5.681, 3.178], [0.0, 2.55, 3.178], [0.0, 0.584, 3.178], [0.0, 5.109, 4.994], [0.0, 3.217, 4.994], [0.0, 0.012, 4.994], [0.0, 8.314, 4.994], [-1.573, 2.552, 5.91], [1.573, 5.687, 5.889], [1.573, 2.552, 5.91], [-1.573, 5.687, 5.889], [-1.573, 5.108, 7.696], [1.573, 5.108, 7.696], [1.573, 3.213, 7.731], [-1.573, 3.213, 7.731], [0.0, 0.591, 8.585], [0.0, 5.688, 8.585], [0.0, 7.647, 8.655], [0.0, 2.55, 8.655], [0.0, 5.117, 10.378], [0.0, 10.215, 10.378], [0.0, 3.239, 10.467], [0.0, 8.336, 10.467], [-1.572, 5.726, 11.225], [1.573, 5.726, 11.225], [1.573, 2.732, 11.536], [-1.572, 2.732, 11.536], [-1.572, 5.588, 13.19], [1.573, 5.588, 13.19], [0.0, 8.106, 14.089], [0.0, 3.009, 14.089], [-1.572, 4.241, 14.967], [1.573, 4.241, 14.967], [0.0, 5.522, 15.845], [0.0, 0.425, 15.845], [-1.572, 2.97, 16.755], [1.573, 2.97, 16.755], [0.0, 4.255, 17.62], [0.0, 9.353, 17.62], [1.573, 5.544, 18.5], [-1.572, 5.544, 18.5], [0.001, 8.076, 19.419], [0.001, 2.978, 19.419], [-1.572, 4.26, 20.283], [1.573, 4.26, 20.283], [0.001, 5.56, 21.133], [0.001, 0.463, 21.133]]}}], "notes_on_the_results": {"notes": ["in cell 1 the two interfaces together hold much more N than the semiconductor's formula gives, as the search could add and remove atoms; a real contact with less N to draw on could have another barrier", "the search could add or remove atoms at the chemical potentials given, as if from a reservoir, and the interface energy includes what that gained; had the two crystals been their only source, with pure elements left over or the alloy's proportions shifted, the same cells would give 1.74 J/m², or less if those elements reacted in turn"]}, "run_times": ["structure search with the learned potential PET-MAD, 4 runs (91 to 110 atoms): 437 to 729 s each on 16 vCPUs (AMD EPYC).", "r²SCAN relaxation in our DFT code, 2 runs (91 to 106 atoms): 169 to 473 s each on 16 vCPUs (Intel Xeon).", "r²SCAN single point in our DFT code (91 atoms): 503 s on 16 vCPUs (Intel Xeon).", "r²SCAN single point in our DFT code (106 atoms): 269 s on 16 vCPUs (Intel Xeon)."]}